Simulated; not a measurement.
{"material": "Zn(0001) on LaGaO₃(010) (orthorhombic perovskite structure)", "family": "metal films on oxides and halides", "design": {"metal": "Zn(0001)", "substrate": "LaGaO3(010)"}, "interface": "Zn(0001) on LaGaO₃(010) (orthorhombic perovskite structure)", "metal_structure": "hcp", "model": "A clean film on a clean face, at 0 K. It is strained to a common cell with at least six of its atoms to a layer, and never to a smaller one or a multiple of that, even where the two lattices match, so it usually meets the face at many different sites. The work of adhesion is the work to part them, or twice the metal's surface energy if that is less. The contact angle follows from it by the Young–Dupré equation.", "method": "r²SCAN+rVV10 with PAW at 450 eV, in the DFT code. The learned potential PET-MAD searched for the face's reconstruction and the film's placing, and DFT relaxed the lowest that it found, with the ceramic's lower half held and the film's outer layers rigid. There is no dipole correction. The ceramic's surface energy is that of the lowest reconstruction that PET-MAD found in short searches of the face's smallest cell and of larger ones, by r²SCAN+rVV10, with its own PAW datasets and a smooth cutoff centred on 540 eV. It was relaxed on the slab's top, and the underside's share was taken off, so that the value is for a slab with it on both faces. A longer search might lower it. Each material's crystal, the ceramic's surface energy, the metal's and an insulator's band edges were calculated once beforehand, and aren't among this design's timed runs. The crystals and edges are from the DFT code, and a surface energy whose method isn't given above is from the DFT code.", "check_against_measurements": {"summary": "The work of adhesion was compared with published wetting, mostly read at second hand (Harding 1970, Ogino 1973, Li 1992, Gladkikh 2015, and others). Nearly all is of liquid drops, whose works were divided by 0.78, the median ratio of the liquids' measured tensions to the calculated surface energies. On 46 pairs, changes were 0.73 J/m² off, against 0.84 for predicting none, but changes of substrate alone were no better than predicting none, and Fe, Co and Ni on silica came out about 1 J/m² too low. So the least change is supported only for a change of metal. A single contact angle, fitted to all pairs, does better, at 0.60. Pairs that reacted in the laboratory were left out, though some are allowed here, such as Ti on MgO. The angle was not scored, and the height and the barrier are unchecked. Three pairs that were found later, on Y₂O₃ and BaTiO₃, were missed by 0.4 to 0.6 J/m², and leave those figures nearly as they are. Only 16 of the listed crystals were compared, so the rest are unchecked, as are films of Sb, Bi and compounds.", "properties": {"work of adhesion": {"bar": "missed, with an error in a change of 0.73 J/m² where at most 0.45 was allowed, and 73% of signs right where 80% were needed", "least_change_taken_as_resolved": "0.8 J/m²"}}, "failed": {"a work of adhesion's change between two substrates": "an error in a change of 0.68 J/m², against a bar of 0.45 and 0.60 for predicting no change"}}, "warnings": ["This face is polar, so half of its outermost plane was moved to the slab's other side. A real one may be compensated otherwise."], "caution": "Some of these results are doubtful; see the notes after them.", "work_of_adhesion_J_per_m2": null, "work_to_part_J_per_m2": null, "work_to_part_before_sides_relax_J_per_m2": null, "work_to_part_by_PET_MAD_J_per_m2": null, "given_back_as_sides_relax_J_per_m2": null, "contact_angle_degrees": null, "metal_surface_energy_J_per_m2": 0.58, "ceramic_surface_energy_mean_of_both_faces_J_per_m2": 1.6, "first_layer_above_highest_ceramic_atom_angstrom": 1.59, "first_layer_to_nearest_ceramic_atom": {"Zn–Ga": {"least_angstrom": 2.35, "mean_angstrom": 3.06, "film_atoms": 15, "film_atoms_near_the_least": 4, "near_means_within_angstrom": 0.35}, "Zn–O": {"least_angstrom": 1.9, "mean_angstrom": 2.92, "film_atoms": 15, "film_atoms_near_the_least": 4, "near_means_within_angstrom": 0.35}, "Zn–La": {"least_angstrom": 3.28, "mean_angstrom": 4.08, "film_atoms": 15, "film_atoms_near_the_least": 3, "near_means_within_angstrom": 0.35}}, "in_the_top_angstrom_of_a_cell_of_the_bare_face": "2 O and 1 Ga, for the reconstruction under the film", "area_angstrom2": 90.6, "film_principal_strains": [0.0285, -0.0106], "angle_as_laid_between_film_shortest_in_plane_bond_and_face_shortest_repeat_degrees": 15.9, "k_mesh": [4, 2, 1], "electron_barrier_with_HSE06_edges_eV": null, "ceramic_HSE06_gap_on_its_mesh_eV": 5.53, "barrier_range_over_the_middle_atoms_eV": null, "barrier_definition": "The bulk's HSE06 conduction edge, lined up on the electrostatic potential at the slab's middle atoms, less the slab's r²SCAN+rVV10 Fermi level. The range is the span of those atoms' line-ups. That span is between single sites of a thin, relaxed slab, and isn't the mean's error. In 173 test designs the innermost atoms alone moved the mean by at most about 0.25 eV.", "bulk_HSE06_and_r2SCAN_edges_seconds_on_16_CPUs": 175, "crystals": ["LaGaO₃ is indexed in Pnma, with a = 5.481 Å, b = 7.755 Å, c = 5.508 Å, as DFT relaxed it. It started from the Crystallography Open Database's entry 1526869, which PET-MAD relaxed first."], "structure_relaxed_by_PET_MAD": {"cell_angstrom": [[-5.508, 5.481, 0.0], [-5.508, -10.962, 0.0], [0.0, 0.0, 35.917]], "elements": ["Ga", "Ga", "Ga", "O", "O", "O", "O", "O", "O", "La", "La", "La", "La", "La", "La", "O", "O", "O", "O", "O", "O", "O", "O", "O", "O", "O", "O", "Ga", "Ga", "Ga", "Ga", "Ga", "Ga", "O", "O", "O", "O", "O", "O", "La", "La", "La", "La", "La", "La", "O", "O", "O", "O", "O", "O", "O", "O", "O", "O", "O", "O", "Ga", "Ga", "Ga", "Ga", "Ga", "Ga", "O", "O", "O", "O", "O", "O", "La", "La", "La", "La", "La", "La", "O", "O", "O", "O", "O", "O", "O", "O", "O", "O", "O", "O", "Ga", "Ga", "Ga", "Ga", "Ga", "Ga", "O", "O", "O", "O", "O", "O", "La", "La", "La", "La", "La", "La", "O", "O", "O", "O", "O", "O", "O", "O", "O", "O", "O", "O", "Ga", "Ga", "Ga", "Zn", "Zn", "Zn", "Zn", "Zn", "Zn", "Zn", "Zn", "Zn", "Zn", "Zn", "Zn", "Zn", "Zn", "Zn", "Zn", "Zn", "Zn", "Zn", "Zn", "Zn", "Zn", "Zn", "Zn", "Zn", "Zn", "Zn", "Zn", "Zn", "Zn", "Zn", "Zn", "Zn", "Zn", "Zn", "Zn", "Zn", "Zn", "Zn", "Zn", "Zn", "Zn", "Zn", "Zn", "Zn", "Zn", "Zn", "Zn", "Zn", "Zn", "Zn", "Zn", "Zn", "Zn", "Zn", "Zn", "Zn", "Zn", "Zn", "Zn"], "positions_angstrom": [[-8.564, -2.47, 5.793], [-3.056, 3.01, 5.793], [-3.056, -2.47, 5.793], [-9.812, -3.659, 6.017], [-4.305, 1.822, 6.017], [-4.305, -3.659, 6.017], [-8.134, -0.841, 5.5], [-8.134, -6.322, 5.5], [-2.626, -0.841, 5.5], [-8.273, -5.282, 7.557], [-2.765, 0.199, 7.557], [-2.765, -5.282, 7.557], [-5.513, -8.082, 7.788], [-5.513, 2.88, 7.788], [-5.513, -2.601, 7.788], [-5.872, -0.149, 7.71], [-5.872, -5.63, 7.71], [-0.364, -0.149, 7.71], [-7.824, -2.779, 7.572], [-7.824, -8.26, 7.572], [-2.316, -2.779, 7.572], [-3.9, -6.669, 9.303], [-9.407, -6.669, 9.303], [-3.9, -1.188, 9.303], [-9.774, -3.915, 9.35], [-4.266, 1.566, 9.35], [-4.266, -3.915, 9.35], [-8.252, -2.719, 9.644], [-8.252, -8.2, 9.644], [-2.745, -2.719, 9.644], [-5.502, -5.475, 9.578], [-11.01, -5.475, 9.578], [-5.502, 0.006, 9.578], [-7.022, -4.224, 9.857], [-1.515, 1.257, 9.857], [-7.022, 1.257, 9.857], [-6.719, -1.539, 9.954], [-6.719, -7.02, 9.954], [-1.212, -1.539, 9.954], [-8.227, -0.103, 11.526], [-8.227, -5.584, 11.526], [-2.72, -0.103, 11.526], [-5.526, -2.857, 11.596], [-5.526, -8.338, 11.596], [-5.526, 2.624, 11.596], [-10.639, -5.432, 11.536], [-5.131, 0.049, 11.536], [-5.131, -5.432, 11.536], [-8.638, -2.695, 11.57], [-3.13, 2.786, 11.57], [-3.13, -2.695, 11.57], [-6.764, -1.493, 13.217], [-6.764, -6.974, 13.217], [-1.256, -1.493, 13.217], [-7.005, -4.234, 13.217], [-1.498, 1.247, 13.217], [-7.005, 1.247, 13.217], [-5.508, -5.481, 13.499], [0.0, 0.0, 13.499], [-5.508, -0.0, 13.499], [-8.261, -2.74, 13.499], [-2.754, 2.74, 13.499], [-2.754, -2.74, 13.499], [-9.751, -4.004, 13.809], [-4.241, 1.478, 13.808], [-4.242, -4.006, 13.804], [-4.028, -6.746, 13.802], [-9.535, -6.744, 13.797], [-4.026, -1.264, 13.798], [-8.298, -5.395, 15.436], [-2.787, 0.095, 15.43], [-2.783, -5.385, 15.431], [-5.482, -8.12, 15.442], [-5.482, 2.836, 15.447], [-5.476, -2.648, 15.438], [-5.878, -0.037, 15.452], [-5.887, -5.51, 15.457], [-0.371, -0.051, 15.453], [-7.886, -2.78, 15.465], [-7.906, -8.232, 15.473], [-2.382, -2.78, 15.467], [-4.051, -6.759, 17.106], [-9.561, -6.747, 17.194], [-4.033, -1.273, 17.096], [-9.728, -4.029, 17.094], [-4.22, 1.459, 17.115], [-4.215, -4.026, 17.124], [-8.28, -2.741, 17.415], [-2.764, 2.743, 17.435], [-2.77, -2.732, 17.43], [-5.497, -5.473, 17.391], [-5.504, 5.507, 17.378], [-5.478, -0.006, 17.381], [-6.97, -4.204, 17.707], [-1.45, 1.296, 17.683], [-6.948, 1.284, 17.678], [-6.778, -1.452, 17.68], [-6.794, -6.924, 17.701], [-1.274, -1.439, 17.69], [-8.189, -0.09, 19.296], [-8.219, -5.54, 19.336], [-2.638, -0.092, 19.35], [-5.551, -2.82, 19.318], [-5.544, -8.258, 19.326], [-5.515, 2.64, 19.272], [-10.614, -5.262, 19.49], [-4.962, -0.003, 19.444], [-5.028, -5.462, 19.422], [-8.725, -2.696, 19.36], [-3.148, 2.726, 19.414], [-3.203, -2.659, 19.396], [-6.799, -1.431, 20.801], [-6.769, -6.934, 20.857], [-6.691, 4.029, 20.814], [-6.919, -4.2, 20.864], [-1.694, 1.131, 21.361], [-6.853, 1.297, 20.746], [-5.645, -5.514, 21.309], [-0.146, -0.006, 21.374], [-5.674, -0.018, 21.292], [-9.792, -8.662, 23.406], [-11.768, -7.024, 23.653], [-13.53, -8.285, 21.403], [-12.946, -11.633, 23.501], [-13.635, -13.686, 21.439], [-14.807, -17.248, 23.038], [-13.366, -4.933, 23.257], [-14.23, -7.561, 23.652], [-14.918, -9.902, 22.976], [-15.334, -12.37, 23.044], [-15.4, -14.811, 22.942], [-10.39, -11.117, 23.549], [-16.792, -8.191, 23.634], [-18.456, -10.092, 23.484], [-19.197, -13.587, 21.487], [-10.125, -7.097, 25.688], [-11.952, -5.205, 25.642], [-12.806, -7.866, 25.856], [-13.59, -10.387, 25.695], [-14.296, -12.978, 25.746], [-14.958, -15.494, 25.619], [-13.733, -3.422, 25.654], [-14.578, -5.976, 25.781], [-15.377, -8.622, 25.814], [-16.157, -11.195, 25.424], [-16.809, -13.699, 24.827], [-10.982, -9.613, 25.581], [-11.7, -12.158, 25.777], [-12.405, -14.764, 25.839], [-18.611, -11.918, 25.521], [-9.824, -8.549, 28.047], [-11.66, -6.722, 28.047], [-12.395, -9.28, 28.047], [-13.129, -11.837, 28.047], [-13.863, -14.395, 28.047], [-14.598, -16.953, 28.047], [-13.496, -4.895, 28.047], [-14.23, -7.452, 28.047], [-14.965, -10.01, 28.047], [-15.699, -12.568, 28.047], [-16.433, -15.126, 28.047], [-10.559, -11.107, 28.047], [-16.801, -8.183, 28.047], [-17.535, -10.741, 28.047], [-18.269, -13.299, 28.047], [-10.192, -7.087, 30.417], [-12.027, -5.26, 30.417], [-12.762, -7.818, 30.417], [-13.496, -10.376, 30.417], [-14.23, -12.934, 30.417], [-14.965, -15.491, 30.417], [-13.863, -3.433, 30.417], [-14.598, -5.991, 30.417], [-15.332, -8.549, 30.417], [-16.066, -11.107, 30.417], [-16.801, -13.664, 30.417], [-10.926, -9.645, 30.417], [-11.66, -12.203, 30.417], [-12.394, -14.761, 30.417], [-18.636, -11.837, 30.417]]}, "structure_relaxed_by_DFT": {"cell_angstrom": [[-5.508, 5.481, 0.0], [-5.508, -10.962, 0.0], [0.0, 0.0, 35.917]], "elements": ["Ga", "Ga", "Ga", "O", "O", "O", "O", "O", "O", "La", "La", "La", "La", "La", "La", "O", "O", "O", "O", "O", "O", "O", "O", "O", "O", "O", "O", "Ga", "Ga", "Ga", "Ga", "Ga", "Ga", "O", "O", "O", "O", "O", "O", "La", "La", "La", "La", "La", "La", "O", "O", "O", "O", "O", "O", "O", "O", "O", "O", "O", "O", "Ga", "Ga", "Ga", "Ga", "Ga", "Ga", "O", "O", "O", "O", "O", "O", "La", "La", "La", "La", "La", "La", "O", "O", "O", "O", "O", "O", "O", "O", "O", "O", "O", "O", "Ga", "Ga", "Ga", "Ga", "Ga", "Ga", "O", "O", "O", "O", "O", "O", "La", "La", "La", "La", "La", "La", "O", "O", "O", "O", "O", "O", "O", "O", "O", "O", "O", "O", "Ga", "Ga", "Ga", "Zn", "Zn", "Zn", "Zn", "Zn", "Zn", "Zn", "Zn", "Zn", "Zn", "Zn", "Zn", "Zn", "Zn", "Zn", "Zn", "Zn", "Zn", "Zn", "Zn", "Zn", "Zn", "Zn", "Zn", "Zn", "Zn", "Zn", "Zn", "Zn", "Zn", "Zn", "Zn", "Zn", "Zn", "Zn", "Zn", "Zn", "Zn", "Zn", "Zn", "Zn", "Zn", "Zn", "Zn", "Zn", "Zn", "Zn", "Zn", "Zn", "Zn", "Zn", "Zn", "Zn", "Zn", "Zn", "Zn", "Zn", "Zn", "Zn", "Zn"], "positions_angstrom": [[-8.564, -2.47, 5.793], [-3.056, 3.01, 5.793], [-3.056, -2.47, 5.793], [-9.812, -3.659, 6.017], [-4.305, 1.822, 6.017], [-4.305, -3.659, 6.017], [-8.134, -0.841, 5.5], [-8.134, -6.322, 5.5], [-2.626, -0.841, 5.5], [-8.273, -5.282, 7.557], [-2.765, 0.199, 7.557], [-2.765, -5.282, 7.557], [-5.513, -8.082, 7.788], [-5.513, 2.88, 7.788], [-5.513, -2.601, 7.788], [-5.872, -0.149, 7.71], [-5.872, -5.63, 7.71], [-0.364, -0.149, 7.71], [-7.824, -2.779, 7.572], [-7.824, -8.26, 7.572], [-2.316, -2.779, 7.572], [-3.9, -6.669, 9.303], [-9.407, -6.669, 9.303], [-3.9, -1.188, 9.303], [-9.774, -3.915, 9.35], [-4.266, 1.566, 9.35], [-4.266, -3.915, 9.35], [-8.252, -2.719, 9.644], [-8.252, -8.2, 9.644], [-2.745, -2.719, 9.644], [-5.502, -5.475, 9.578], [-11.01, -5.475, 9.578], [-5.502, 0.006, 9.578], [-7.022, -4.224, 9.857], [-1.515, 1.257, 9.857], [-7.022, 1.257, 9.857], [-6.719, -1.539, 9.954], [-6.719, -7.02, 9.954], [-1.212, -1.539, 9.954], [-8.227, -0.103, 11.526], [-8.227, -5.584, 11.526], [-2.72, -0.103, 11.526], [-5.526, -2.857, 11.596], [-5.526, -8.338, 11.596], [-5.526, 2.624, 11.596], [-10.639, -5.432, 11.536], [-5.131, 0.049, 11.536], [-5.131, -5.432, 11.536], [-8.638, -2.695, 11.57], [-3.13, 2.786, 11.57], [-3.13, -2.695, 11.57], [-6.764, -1.493, 13.217], [-6.764, -6.974, 13.217], [-1.256, -1.493, 13.217], [-7.005, -4.234, 13.217], [-1.498, 1.247, 13.217], [-7.005, 1.247, 13.217], [-5.508, -5.481, 13.499], [0.0, 0.0, 13.499], [-5.508, 0.0, 13.499], [-8.261, -2.74, 13.499], [-2.754, 2.74, 13.499], [-2.754, -2.74, 13.499], [-9.762, -3.988, 13.777], [-4.251, 1.496, 13.779], [-4.25, -3.99, 13.778], [-4.016, -6.729, 13.77], [-9.525, -6.73, 13.77], [-4.014, -1.248, 13.769], [-8.289, -5.399, 15.426], [-2.777, 0.086, 15.426], [-2.766, -5.391, 15.419], [-5.494, -8.127, 15.432], [-5.492, 2.831, 15.438], [-5.491, -2.656, 15.434], [-5.876, -0.028, 15.424], [-5.892, -5.508, 15.43], [-0.38, -0.042, 15.43], [-7.887, -2.776, 15.437], [-7.901, -8.234, 15.451], [-2.381, -2.77, 15.444], [-4.054, -6.754, 17.045], [-9.566, -6.75, 17.14], [-4.049, -1.281, 17.054], [-9.723, -4.037, 17.03], [-4.21, 1.456, 17.075], [-4.208, -4.03, 17.091], [-8.298, -2.743, 17.389], [-2.761, 2.75, 17.421], [-2.772, -2.727, 17.411], [-5.492, -5.481, 17.37], [-5.495, 5.514, 17.372], [-5.474, -0.0, 17.367], [-6.955, -4.199, 17.64], [-1.443, 1.303, 17.663], [-6.942, 1.293, 17.624], [-6.79, -1.443, 17.613], [-6.792, -6.924, 17.665], [-1.284, -1.425, 17.642], [-8.21, -0.102, 19.227], [-8.201, -5.498, 19.295], [-2.648, -0.08, 19.323], [-5.547, -2.806, 19.24], [-5.544, -8.254, 19.324], [-5.507, 2.668, 19.209], [-10.59, -5.282, 19.432], [-4.967, -0.004, 19.396], [-5.028, -5.478, 19.387], [-8.742, -2.722, 19.285], [-3.17, 2.745, 19.366], [-3.218, -2.65, 19.354], [-6.828, -1.421, 20.692], [-6.813, -6.896, 20.799], [-6.681, 4.048, 20.736], [-6.86, -4.174, 20.773], [-1.685, 1.15, 21.242], [-6.869, 1.304, 20.632], [-5.651, -5.513, 21.315], [-0.149, 0.009, 21.343], [-5.728, -0.01, 21.232], [-9.791, -8.678, 23.318], [-11.79, -7.084, 23.518], [-13.452, -8.29, 21.399], [-12.948, -11.653, 23.439], [-13.438, -13.692, 21.64], [-14.83, -17.242, 23.044], [-13.396, -4.933, 23.174], [-14.271, -7.484, 23.489], [-14.821, -9.903, 23.081], [-15.33, -12.363, 22.995], [-15.433, -14.792, 22.912], [-10.422, -11.128, 23.433], [-16.855, -8.219, 23.505], [-18.514, -10.101, 23.483], [-19.18, -13.566, 21.496], [-10.136, -7.106, 25.528], [-11.952, -5.227, 25.437], [-12.807, -7.872, 25.661], [-13.556, -10.388, 25.551], [-14.245, -12.99, 25.519], [-14.948, -15.512, 25.463], [-13.721, -3.428, 25.459], [-14.568, -5.963, 25.603], [-15.332, -8.624, 25.576], [-16.116, -11.19, 25.43], [-16.757, -13.681, 24.941], [-10.987, -9.606, 25.427], [-11.667, -12.17, 25.601], [-12.363, -14.761, 25.698], [-18.607, -11.916, 25.401], [-9.811, -8.567, 27.785], [-11.646, -6.74, 27.785], [-12.381, -9.297, 27.785], [-13.115, -11.855, 27.785], [-13.849, -14.413, 27.785], [-14.584, -16.971, 27.785], [-13.482, -4.912, 27.785], [-14.217, -7.47, 27.785], [-14.951, -10.028, 27.785], [-15.685, -12.586, 27.785], [-16.42, -15.144, 27.785], [-10.545, -11.124, 27.785], [-16.787, -8.201, 27.785], [-17.521, -10.759, 27.785], [-18.256, -13.317, 27.785], [-10.178, -7.105, 30.155], [-12.014, -5.278, 30.155], [-12.748, -7.836, 30.155], [-13.482, -10.394, 30.155], [-14.217, -12.951, 30.155], [-14.951, -15.509, 30.155], [-13.849, -3.451, 30.155], [-14.584, -6.009, 30.155], [-15.318, -8.567, 30.155], [-16.052, -11.124, 30.155], [-16.787, -13.682, 30.155], [-10.912, -9.663, 30.155], [-11.646, -12.221, 30.155], [-12.381, -14.778, 30.155], [-18.623, -11.855, 30.155]]}, "notes_on_the_results": {"warnings": ["The first layer's atoms have moved sideways against one another by 0.7 Å in rms, so that layer has turned or rearranged under the rest of the film, and the results are for that structure.", "The first layer has been pulled out of shape. For 3 of its 15 Zn, the nearest atom of the film's other layers is 4.02 to 4.33 Å away, against 2.81 Å as it was laid. Parting the film just behind that layer wasn't calculated.", "The film wasn't laid on the reconstruction whose surface energy is given, but on a costlier one. On the lower one its height, its structure and any barrier could differ a good deal.", "In every placing that PET-MAD tried, some atom left its layer, so this interface is not abrupt."], "why_null": "Values of work_of_adhesion_J_per_m2, work_to_part_J_per_m2, work_to_part_before_sides_relax_J_per_m2, work_to_part_by_PET_MAD_J_per_m2, given_back_as_sides_relax_J_per_m2, contact_angle_degrees, electron_barrier_with_HSE06_edges_eV and barrier_range_over_the_middle_atoms_eV that aren't known to be sound are left out."}, "run_times": ["search of a film's placings with PET-MAD (180 atoms): 336 s on 16 vCPUs (AMD EPYC).", "r²SCAN+rVV10 relaxation of a slab, 7 runs (60 to 180 atoms): 58 to 2,131 s each on 16 vCPUs (AMD EPYC, Intel Xeon).", "r²SCAN+rVV10 levels of a slab (180 atoms): 202 s on 16 vCPUs (AMD EPYC)."]}